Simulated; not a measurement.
{"formula": "AlTaO4", "space_group": "Pbcn", "property": "Seebeck coefficient against doping and temperature", "of": {"carriers": "holes"}, "method": {"name": "Boltzmann equation at a constant relaxation time, on r²SCAN's bands with spin–orbit coupling", "program": "The DFT code and BoltzTraP2 26.3.1", "known_error": "In our only tests with gaps over 1 eV in r²SCAN, on three oxides and TiCoSb, whose gaps reach 2.2 eV, it fell short of all 14 measured coefficients, typically by a third. Our checks add no k-points between the lines that a note describes, so a value can occasionally be off by several times what they show, above all where many bands cross near an edge, as in a supercell."}, "notes": ["Each mass is that of one parabolic band with as many holes and the same conductivity or Seebeck coefficient.", "The values without an axis are for grains of all orientations side by side.", "While one sign of carrier conducts, the coefficient depends on how the relaxation time changes with energy, and not on its length. The second set of values has scattering in proportion to the density of states, which in doped crystals missed measurements by more, nearly always falling short, and sometimes had the wrong sign.", "Doping only moves the Fermi level in the static crystal's bands, which is crude at 10²¹ per cm³. Phonon drag and polarons are left out, and whether the crystal can be so doped or so heated isn't calculated.", "The remaining notes are on the crystal's structure and ground state.", "In a wide-gap oxide of Ti, V, Nb, Ta, Mo or W, the gap in r²SCAN is typically 0 to 15% below the measured edge of absorption, by our tests."], "caution": "Some of these results are doubtful; see the notes after them.", "structure": {"cell": {"a": 4.473, "b": 11.287, "c": 4.758}, "sites": [["Al", "4c", 0, 0.0652, 0.25], ["Ta", "4c", 0, 0.3319, 0.25], ["O", "8d", 0.2261, 0.1873, 0.081], ["O", "8d", 0.2329, 0.0574, 0.577]], "relaxed_in": "r²SCAN", "starting_structure": "a measured one from the Crystallography Open Database"}, "values": {"net_doping_per_cm3": [1e+18, 1e+19, 1e+20, 1e+21], "seebeck_coefficient_microvolt_per_K": {"300 K": [659, 461, 268, 109], "600 K": [760, 561, 365, 180], "900 K": [819, 620, 423, 231]}, "seebeck_coefficient_with_scattering_by_density_of_states_microvolt_per_K": {"300 K": [590, 392, 199, 53], "600 K": [686, 487, 291, 108], "900 K": [746, 548, 350, 160]}, "seebeck_coefficient_by_axis_microvolt_per_K": {"a": {"300 K": [671, 473, 281, 119], "600 K": [767, 569, 372, 183], "900 K": [821, 622, 425, 232]}, "b": {"300 K": [626, 428, 235, 92], "600 K": [732, 534, 338, 158], "900 K": [794, 596, 398, 208]}, "c": {"300 K": [654, 456, 263, 98], "600 K": [756, 558, 362, 179], "900 K": [822, 623, 426, 236]}}, "conductivity_over_relaxation_time_1e18_per_ohm_m_s": {"300 K": [0.015, 0.15, 1.5, 13], "600 K": [0.011, 0.11, 1.1, 9.6], "900 K": [0.0081, 0.081, 0.8, 7.3]}, "conductivity_over_relaxation_time_by_axis_1e18_per_ohm_m_s": {"a": {"300 K": [0.022, 0.22, 2.2, 21], "600 K": [0.018, 0.18, 1.7, 16], "900 K": [0.013, 0.13, 1.3, 12]}, "b": {"300 K": [0.0059, 0.059, 0.55, 3.5], "600 K": [0.0034, 0.034, 0.33, 2.7], "900 K": [0.0022, 0.022, 0.22, 1.9]}, "c": {"300 K": [0.017, 0.17, 1.7, 14], "600 K": [0.012, 0.12, 1.2, 10], "900 K": [0.0089, 0.089, 0.88, 8.0]}}, "fermi_level_below_the_valence_band_top_eV": {"300 K": [-0.13, -0.07, -0.01, 0.08], "600 K": [-0.33, -0.21, -0.09, 0.04], "900 K": [-0.56, -0.39, -0.21, -0.02]}, "conductivity_mass_in_electron_masses": {"300 K": [1.9, 1.9, 1.9, 2.2], "600 K": [2.6, 2.6, 2.6, 2.9], "900 K": [3.5, 3.5, 3.5, 3.8]}, "seebeck_mass_in_electron_masses": {"300 K": [3.6, 3.6, 3.7, 4.0], "600 K": [3.9, 3.9, 3.9, 4.0], "900 K": [4.1, 4.1, 4.1, 4.2]}, "highest_power_factor_over_relaxation_time_1e10_W_per_m_K2_s": {"300 K": 16, "600 K": 31, "900 K": 39}, "doping_at_that_power_factor_per_cm3": {"300 K": 6e+20, "600 K": 1e+21, "900 K": 1e+21}, "seebeck_coefficient_at_that_power_factor_microvolt_per_K": {"300 K": 139, "600 K": 180, "900 K": 231}, "gap_of_these_bands_eV": 3.88}, "ground_state": {"method": "r²SCAN", "program": "dft", "energy_above_hull_meV_per_atom": 0, "magnetic_order": "none"}, "notes_on_the_results": {"notes": ["The bands have a gap of 3.88 eV, against a gap of 3.90 eV without spin–orbit coupling.", "Within 0.3 eV of their top, the valence bands have maxima at a point near k = (0.39, 0, 0) (2 valleys), at Γ (one valley, 0.05 eV lower), at the zone-boundary point k = (0, 0.5, 0) (one valley, 0.08 eV lower), at the zone-boundary point k = (0, 0, 0.5) (one valley, 0.19 eV lower) and further off at other points. Here k is in the reciprocal axes of the conventional cell. Valleys with a barrier of under 15 meV between them count as one. Where two bands cross, the interpolation can make the crossing look like a valley.", "The sums count the calculated bands' states within 1.2 eV of the band edges, with BoltzTraP2's limit on the Fermi function's argument (fd._FD_XMAX) set to 60. For the second set, our script finds the mean squared velocity at each energy in bins of 0.005 meV, on up to eight randomly shifted k-meshes.", "BoltzTraP2 interpolated the bands from 401 k-points that symmetry leaves distinct, and misses further points near the edges by about 3 meV. The crystal's lattice planes lie up to 11.3 Å apart, so each k-point near a band edge was put on a line of 12 across the zone, at right angles to those planes. As a check, the sums were repeated with lines of half as many, and with a Fourier series that is smoother from one line to the next, each time with other random shifts. That changes the given tables of Seebeck coefficients and conductivities by 4% or less, with a coefficient's size taken as at least 86 μV/K and at most 500.", "The highest power factor is sought among the dopings of 10¹⁷ to 10²¹ per cm³ that give the coefficient the carriers' own sign, and leave the Fermi level within 0.5 eV of the gap. At 600 and 900 K it is still rising at one of those limits."]}, "run_times": {"this_property": ["r²SCAN+SOC single point with band energies, 4 runs (24 atoms, 40 k-points): from 56 s (bands at 40 k-points) to 10 min (bands at 208 k-points) on 16 vCPUs, summing to 18 min.", "BoltzTraP2, band interpolation and Boltzmann transport, 3 runs (24 atoms, 20 bands): from 19 s (250 irreducible k-points) to 22 s (401 irreducible k-points) on 4 vCPUs (Intel Xeon), summing to 60 s.", "BoltzTraP2, band interpolation and search for valleys (24 atoms, 20 bands, 199 irreducible k-points): 3 s on 4 vCPUs (Intel Xeon).", "Together these used 4.8 vCPU-hours."]}}